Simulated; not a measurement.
{"material": "amorphous Ti₅₅Ge₃₇Al₈ oxide", "family": "optical oxide films and glasses", "design": {"base": "Ti", "second": "Ge", "second_percent": 37, "third": "Al", "third_percent": 8, "fourth": null, "fourth_percent": 0}, "nominal_atomic_percent": {"Al": 2.7, "Ge": 12.5, "O": 66.22, "Ti": 18.58}, "method": "One cell of this glass, which learned potentials quenched from the melt and DFT then relaxed. One cell's values scatter about the glass's. Springs kept the hot anions from pairing. So fast a quench leaves more disorder than a real glass has, and the composition may really crystallise or unmix. VASP then calculated the cells in r²SCAN+rVV10 at one k-point, without spin. A cell counts as relaxed if no force is over 0.15 eV/Å. A learned potential proposes how the ions follow a strain or a field, and directions in which it slides are pinned. That can leave one cell's modulus a fifth too high. The moduli are Voigt's averages, an upper bound. Neighbours are counted within 1.32 times the cation's usual distance to its three nearest anions, and their means are over the cations. The mean bond length averages each kind of bond's median. The formation energy is from the elements' crystals and molecules, whose runs had their own cutoff and k-meshes, with no correction. The electrons' responses are plain r²SCAN's. The spectrum is of independent electrons on a finer mesh, with the empty bands raised by HSE06's shift. Tauc's line is fitted where α is 30,000 to 200,000 per cm, and no gap is given where it ends well below the cells' lowest transitions. The index is at 633 nm, from ε∞ in a finite field, with that spectrum's dispersion.", "check_against_measurements": {"summary": "Against measurements on dense films and bulk glasses of oxides and oxynitrides, this method's mean error, and its root-mean-square error in a change, were: density 1% low and 5% (45 cases); Young's modulus 18% low and 21% (29 cases); index 1% high and 3% (34 cases); dielectric constant κ 3% low and 37% (76 cases); Tauc gap 13% low and 23% (31 cases, and 1 with no value). Over amorphous materials of all sorts, they were 1% high and 2% for 50 bond lengths, and 1% high and 13% for 53 coordination numbers. No formation energy or thermal conductivity was compared.", "properties": {"density": {"bar": "met", "least_change_taken_as_resolved": "12%"}, "Young's modulus": {"bar": "missed, with an error in a change of 21% (23% among films), against a bar of 11% and 64% for predicting no change", "least_change_taken_as_resolved": "26%"}, "refractive index": {"bar": "missed, with an error in a change of 4.1% among films, against a bar of 3.5% and 19% for predicting no change", "least_change_taken_as_resolved": "7%"}, "dielectric constant κ": {"bar": "missed, with an error in a change of 37% (45% among films), against a bar of 15% and 90% for predicting no change", "least_change_taken_as_resolved": "57%"}, "Tauc gap": {"bar": "missed, with an error in a change of 23%, against a bar of 9% and 39% for predicting no change", "least_change_taken_as_resolved": "26%"}, "mean bond length": {"bar": "missed, with an error in a change of 2.7% among films, against a bar of 2% and 22% for predicting no change", "least_change_taken_as_resolved": "4%"}, "mean coordination number": {"bar": "missed, with an error in a change of 13% (15% among films), against a bar of 10% and 69% for predicting no change", "least_change_taken_as_resolved": "17%"}}}, "atoms_in_the_cell": {"Al": 4, "Ge": 12, "O": 66, "Ti": 18}, "density_g_per_cm3": 4.11, "youngs_modulus_gpa": 97.615, "mean_coordination": 5.059, "mean_bond_length_angstrom": 1.885, "formation_energy_ev_per_atom": -2.721, "bulk_modulus_gpa": 88.517, "shear_modulus_gpa": 37.082, "failures": [], "structure_from_the_learned_potential": {"cubic_cell_side_angstrom": 10.541, "positions_angstrom": {"Al": [[7.408, 0.604, 4.0], [2.136, 0.058, 1.858], [6.518, 4.513, 7.183], [4.227, 0.88, 5.345]], "Ge": [[1.519, 3.157, 1.723], [4.988, 6.513, 5.672], [1.224, 9.603, 7.333], [9.179, 3.019, 4.654], [3.889, 2.247, 0.13], [0.076, 3.595, 7.598], [1.171, 0.967, 4.789], [9.705, 3.555, 10.188], [3.035, 3.492, 6.836], [0.35, 5.462, 3.396], [5.462, 1.656, 7.897], [5.861, 5.349, 2.839]], "O": [[4.327, 5.679, 2.051], [2.883, 9.827, 7.888], [7.764, 5.308, 6.284], [9.665, 7.8, 10.509], [1.74, 6.554, 0.454], [10.394, 3.129, 1.17], [3.635, 9.66, 5.259], [5.365, 10.516, 0.186], [2.008, 6.45, 8.175], [2.61, 3.552, 0.332], [6.671, 6.226, 0.449], [6.531, 9.494, 3.633], [10.057, 6.121, 2.016], [3.397, 7.265, 5.813], [5.03, 5.007, 6.451], [5.256, 0.171, 6.796], [7.503, 6.094, 2.744], [4.047, 1.377, 8.964], [9.621, 2.526, 8.699], [1.662, 4.456, 2.884], [4.81, 8.617, 8.799], [8.258, 8.267, 2.002], [5.142, 8.183, 1.447], [7.976, 2.727, 0.01], [1.49, 2.696, 7.124], [9.282, 2.869, 6.421], [6.765, 2.794, 7.376], [6.684, 0.991, 1.986], [1.353, 10.001, 3.815], [6.87, 0.845, 8.742], [3.382, 4.143, 8.446], [0.553, 0.354, 6.373], [0.711, 9.54, 1.306], [5.487, 2.945, 10.089], [0.064, 5.206, 6.743], [4.355, 2.38, 6.56], [0.821, 6.658, 4.577], [7.785, 2.444, 3.826], [8.55, 10.515, 0.248], [7.292, 8.121, 9.262], [7.891, 0.65, 5.766], [5.453, 4.076, 3.98], [2.543, 4.796, 5.784], [4.087, 6.311, 10.045], [2.782, 0.756, 0.271], [5.817, 7.783, 6.567], [3.728, 10.196, 2.538], [2.829, 8.792, 0.095], [0.03, 2.119, 4.191], [9.0, 10.23, 7.989], [1.675, 1.62, 2.421], [8.957, 0.03, 3.141], [2.706, 7.736, 2.91], [0.555, 4.389, 9.24], [5.662, 6.784, 4.086], [9.545, 4.72, 4.305], [4.346, 2.344, 1.868], [6.478, 4.01, 1.72], [8.691, 5.023, 10.386], [5.565, 1.22, 4.254], [8.589, 7.651, 4.828], [9.217, 7.4, 7.468], [2.724, 1.676, 4.924], [6.386, 5.295, 8.764], [1.228, 8.289, 6.183], [0.54, 8.998, 8.849]], "Ti": [[9.151, 6.321, 6.029], [6.782, 4.259, 10.477], [3.821, 10.016, 9.678], [8.336, 1.257, 7.331], [5.362, 9.925, 2.07], [8.601, 6.543, 1.073], [8.973, 8.609, 8.779], [7.343, 7.819, 3.629], [7.114, 1.05, 0.1], [5.901, 6.969, 9.496], [2.315, 8.517, 4.447], [2.528, 5.32, 9.515], [1.698, 6.284, 6.387], [5.738, 2.569, 2.976], [3.624, 7.136, 1.322], [4.506, 9.025, 6.953], [9.364, 9.737, 1.698], [1.039, 8.168, 10.515]]}}, "structure_relaxed_by_dft": {"cubic_cell_side_angstrom": 10.539, "positions_angstrom": {"Al": [[7.408, 0.606, 4.007], [2.135, 0.028, 1.884], [6.516, 4.52, 7.173], [4.235, 0.886, 5.365]], "Ge": [[1.514, 3.134, 1.736], [4.981, 6.504, 5.661], [1.206, 9.614, 7.331], [9.175, 3.043, 4.643], [3.88, 2.235, 0.128], [0.068, 3.605, 7.587], [1.181, 0.989, 4.765], [9.695, 3.539, 10.19], [3.027, 3.48, 6.811], [0.356, 5.482, 3.38], [5.469, 1.67, 7.923], [5.867, 5.339, 2.829]], "O": [[4.319, 5.668, 2.056], [2.873, 9.816, 7.896], [7.748, 5.321, 6.259], [9.667, 7.783, 10.488], [1.747, 6.54, 0.455], [10.389, 3.089, 1.172], [3.623, 9.671, 5.281], [5.379, 10.507, 0.194], [2.025, 6.452, 8.171], [2.6, 3.537, 0.335], [6.657, 6.222, 0.442], [6.533, 9.489, 3.641], [10.057, 6.155, 2.007], [3.393, 7.266, 5.784], [5.017, 5.004, 6.459], [5.253, 0.17, 6.817], [7.512, 6.091, 2.73], [4.037, 1.362, 8.974], [9.615, 2.524, 8.691], [1.66, 4.455, 2.876], [4.8, 8.617, 8.799], [8.235, 8.276, 1.979], [5.143, 8.173, 1.442], [7.963, 2.719, 0.008], [1.476, 2.695, 7.115], [9.272, 2.889, 6.413], [6.779, 2.809, 7.391], [6.702, 0.972, 2.006], [1.372, 9.999, 3.81], [6.879, 0.848, 8.754], [3.359, 4.133, 8.434], [0.546, 0.362, 6.349], [0.712, 9.518, 1.316], [5.464, 2.966, 10.052], [0.057, 5.236, 6.744], [4.372, 2.38, 6.573], [0.87, 6.686, 4.545], [7.788, 2.446, 3.812], [8.568, 10.503, 0.264], [7.288, 8.138, 9.296], [7.877, 0.664, 5.774], [5.48, 4.065, 3.991], [2.536, 4.806, 5.777], [4.088, 6.298, 10.036], [2.776, 0.725, 0.289], [5.812, 7.77, 6.583], [3.74, 10.187, 2.547], [2.826, 8.771, 0.092], [0.041, 2.156, 4.182], [9.015, 10.25, 8.002], [1.695, 1.6, 2.448], [8.968, 0.018, 3.173], [2.701, 7.747, 2.882], [0.543, 4.399, 9.238], [5.67, 6.782, 4.077], [9.553, 4.752, 4.311], [4.365, 2.315, 1.861], [6.46, 3.997, 1.702], [8.685, 5.013, 10.406], [5.574, 1.217, 4.267], [8.633, 7.647, 4.789], [9.195, 7.423, 7.466], [2.736, 1.7, 4.951], [6.403, 5.305, 8.753], [1.221, 8.282, 6.191], [0.533, 9.013, 8.858]], "Ti": [[9.136, 6.338, 6.026], [6.771, 4.255, 10.462], [3.802, 10.01, 9.671], [8.34, 1.271, 7.336], [5.368, 9.898, 2.06], [8.582, 6.548, 1.059], [8.961, 8.621, 8.787], [7.349, 7.822, 3.623], [7.121, 1.025, 0.117], [5.887, 6.977, 9.481], [2.298, 8.494, 4.44], [2.518, 5.307, 9.509], [1.692, 6.294, 6.389], [5.748, 2.559, 2.979], [3.611, 7.114, 1.315], [4.504, 9.023, 6.938], [9.373, 9.73, 1.725], [1.031, 8.15, 10.509]]}}, "run_times": ["melt and quench on the learned potential PET-MAD-S 1.6 (with VASP's single points, to correct its pressure), 6 runs (100 to 101 atoms): 8,178 to 10,283 s each on 4 vCPUs (AMD EPYC).", "r²SCAN+rVV10 relaxation in VASP, 6 runs (100 to 101 atoms): 961 to 3,777 s each on 16 vCPUs (AMD EPYC, Intel Xeon).", "r²SCAN response to a field in VASP, 4 runs (100 to 101 atoms): 1,094 to 3,863 s each on 16 vCPUs (AMD EPYC, Intel Xeon).", "r²SCAN+rVV10 force constants in VASP, 4 runs (100 to 101 atoms): 1,515 to 3,940 s each on 16 vCPUs (AMD EPYC).", "r²SCAN+rVV10 elastic constants in VASP, 6 runs (100 to 101 atoms): 1,860 to 4,907 s each on 16 vCPUs (AMD EPYC, Intel Xeon).", "HSE06 levels in VASP, 4 runs (100 to 101 atoms): 213 to 488 s each on 16 vCPUs (AMD EPYC, Intel Xeon).", "r²SCAN optical spectrum in VASP, 4 runs (100 to 101 atoms): 950 to 1,436 s each on 16 vCPUs (AMD EPYC)."]}